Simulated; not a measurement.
{"formula": "Re2SCl8", "space_group": "C2/m", "property": "refractive index and optical absorption", "method": {"name": "r²SCAN+rVV10 by independent particles, moved to HSE06's gap, without excitons, local fields, phonons or spin–orbit coupling", "program": "dft", "known_error": "In our tests on 54 crystals with direct gaps over 1.2 eV, it missed the refractive index measured below the gap by 3% on average, while Abbe numbers were about a quarter too high, and absorption near the edge was often only half the measured."}, "notes": ["The onsets share the error of HSE06's gap. We have no test on such crystals, and in our tests on other compounds of early transition metals HSE06 was usually wider than the measured gap, mostly an edge of absorption, by 0.4 to 1.0 eV.", "Coordinates of k are in the reciprocal axes of the conventional cell."], "caution": "Some of these results are doubtful; see the notes after them.", "values": {"refractive_index_at_long_wavelengths": 2.75, "electronic_permittivity": 7.58, "refractive_index_at_589_nm": 3.32, "refractive_index_at_589_nm_by_polarisation": {"at 26° from a": 2.5, "along b": 2.66, "at 27° from c": 4.44}, "birefringence_at_long_wavelengths": 0.641, "birefringence_at_589_nm": 1.941, "abbe_number": null, "onset_of_direct_absorption_at_1_per_μm_eV": 1.06, "onset_above_band_gap_eV": 0.27, "onset_of_direct_absorption_at_10_per_μm_eV": 1.24, "direct_absorption_at_589_nm_per_μm": 0.22, "efficiency_of_an_ideal_solar_cell_0.5_μm_thick_by_direct_absorption_percent": 16.0}, "structure": {"cell": {"a": 7.592, "b": 10.521, "c": 7.393, "beta": 90.49}, "sites": [["Re", "4i", 0.1016, 0, 0.2641], ["S", "2a", 0, 0, 0], ["Cl", "4i", 0.1895, 0, 0.5958], ["Cl", "4i", 0.3916, 0, 0.2039], ["Cl", "8j", 0.0934, 0.2164, 0.2998]], "relaxed_in": "r²SCAN+rVV10", "starting_structure": "a calculated one from the Alexandria database"}, "ground_state": {"method": "r²SCAN+rVV10", "program": "dft", "energy_above_hull_meV_per_atom": 82, "magnetic_order": "none"}, "notes_on_the_results": {"notes": ["Every transition is moved up by 0.73 eV, which makes the least direct gap 1.05 eV, as in HSE06. The band gap in HSE06 is 0.79 eV, and without phonons nothing is absorbed between the two.", "The transition across r²SCAN+rVV10's least direct gap, at a point near k = (0.2, 0, 0.37), is weak: its Kane energy 2|p|²/m is 0.02 eV, as a mean over polarisations. The first transition at that point whose mean Kane energy is 1 eV or more lies 2.12 eV higher.", "The polarisations' onsets lie close together: their spread, from where one reaches 1 per μm to where all do, is 0.07 eV.", "Up to 8 eV, the mean ε₂, smoothed by 0.1 eV, has 5 peaks, of which the lowest in energy and the most prominent are 6.5 at 1.3 eV, 13 at 2.5 eV, 3.2 at 6.0 eV and 4.0 at 7.5 eV.", "Light of 589 nm lies above the direct gap, so the index there is the real part of a complex one, which we haven't tested and which can change fast with the wavelength. The mean index rises by 0.3457 from 656 to 486 nm, for an Abbe number of 6.7, which doesn't count, since the crystal absorbs at or near those wavelengths.", "Sunlight (AM1.5G) offers 54.9 mA/cm² above the band gap of 0.79 eV, of which a film 500 nm thick on a mirror, with no reflection at its front, absorbs 34.9 by direct transitions. With only the radiative loss of a perfect absorber with that gap, a film's efficiency would be 16.0%. That is as uncertain as the absorption near the edge.", "The shift exceeds the gap that it corrects, so the strength of the absorption near the edge is uncertain. Local fields would lower the index and the absorption most for light polarised perpendicular to its chains. If p, d or f levels of Re form a band edge, spin–orbit coupling mixes them, which can brighten a weak or forbidden transition, though not one that parity forbids.", "Spin–orbit coupling, which is left out, narrows the band gap by 0.07 eV, but hardly changes the least direct one.", "The remaining notes are on the crystal's structure and ground state.", "In r²SCAN+rVV10, a gap as narrow as this crystal's is often half the real one, or less."]}, "run_times": {"this_property": ["HSE06 single point with band energies (11 atoms, 63 k-points, bands at 6 k-points): 35 s on 16 vCPUs (Intel Xeon).", "HSE06 single point (11 atoms, 63 k-points): 21 s on 16 vCPUs (Intel Xeon).", "r²SCAN+rVV10 single point with independent-particle optics (11 atoms, 192 k-points, 96-point k-mesh for the optics, 110 bands, k·p interpolation between the k-points): 14 s on 16 vCPUs (AMD EPYC).", "r²SCAN+rVV10 single point with independent-particle optics (11 atoms, 192 k-points, 1 k-point for the optics, 25 empty bands): 27 s on 16 vCPUs (Intel Xeon).", "Together these used 26 vCPU-minutes."]}}